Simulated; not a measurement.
{"compound": "Ga(C13H20N2O2)Cl", "formula": "C13H20ClGaN2O2", "g_per_mol": 341.5, "ligands_with_charges_guessed_from_their_bond_lengths": {"C13H20N2O2": "CC([O-])=CC(C)=NCCCN=C(C)C=C(C)[O-], bound by 2 N and 2 O", "Cl": "[Cl-], bound by 1 Cl"}, "crystal": "The start is a measured structure (at 150 K, David Pugh et al., 2012, doi:10.1021/ic3006794; COD 4329387). As it's used here, it's in P-1 and is made of molecules, with 2 C13H20ClGaN2O2 in a primitive cell.", "method": "Plane-wave PAW DFT in VASP 6.6.1, at 520 eV, without spin–orbit coupling. rev-vdW-DF2 relaxed the crystal, with its cell and in its starting symmetry unless a mode at Γ proved clearly unstable, and the free molecule. r²SCAN-D4, r²SCAN+rVV10 and, in all but the dearest crystals, PBE0-D4 are single points on those structures. The compound is taken to stay this crystal and to evaporate whole: melting, other crystal forms, the loss of a ligand and decomposition weren't calculated, so a value doesn't show that it can be sublimed. Each molecule is in a cube that keeps it over 9 Å from its images, with a dipole correction. The crystal's k-mesh is 2×2×2 for its energies, in a primitive cell of 7.4×8.6×12.4 Å. PBE0's exact exchange is cut off at 7 Å in both phases. No larger or smaller molecule was tried in the vapour. Its vibrations weren't calculated, so it has no vapour pressure, and the crystal's stability is untested.", "known_errors": ["In a check against measurements, rev-vdW-DF2 met our marks for enthalpies and temperatures, but missed our mark for changes between like compounds. They're mostly halides, carbonyls, cyclopentadienyls and β-diketonates, with no amide or alkoxide. Some vibrations, single points and gases' shapes were redone after its first scores.", "On 69 measured crystals the enthalpy's mean error was 13% in rev-vdW-DF2, 13% in r²SCAN-D4, 19% in r²SCAN+rVV10 and 11% in PBE0-D4, with biases of +8%, +3%, +17% and +3%. Part of that is the measurements', as two of one compound differ by 13% on average, in the 39 that have several. In rev-vdW-DF2 the change between 92 like pairs was off by 14 kJ/mol (81% of its mean size), with the right sign in 40 of the 53 changes of 10 kJ/mol or more.", "On 29, the kelvins at which a measured pressure is reached were off by 8%, 12%, 8% and 12%, in that order of methods, and the pressures by a mean 1.0, 1.6, 1.0 and 1.7 powers of ten. For the 16 metal-organics, hypothetical packings included, log10 of the calculated pressure over the measured one averaged +1.2, +1.9, +0.1 and +2.4, and 9 M(acac)3's entropies of sublimation were 12 to 20% too high, which r²SCAN+rVV10's high enthalpies offset.", "Hypothetical packings were off by 24% in 25 enthalpies and 15% in 6 temperatures, in rev-vdW-DF2. The worst temperature, ZrBr4's, was off by -44%.", "A second DFT program, our DFT code, repeated 44 early crystals' static energies on the same structures. It differed by a mean 1.5% in r²SCAN+rVV10, but was always lower in rev-vdW-DF2: by 4 to 7% for compounds with carbon, and by up to 18% for halides.", "In small crystals, 680 eV (six tested) or finer grids (five) moved the static energies by 0.6% at most. Another 3 Å on the least vacuum and the mesh's least repeat (eleven) moved them by up to 0.3%, or 2% in SbI3. A larger cell for the vibrations moved six crystals' entropies by up to 1.6%, and their lowest optical modes by up to 7%, but in 39 whose first cell had forces of over 0.04 eV/Å it moved the entropy by up to 6%, and in 17 of those a low mode by 10 to 58%. ", "For a random 30 early molecules of over 35 atoms, a longer search of the gas's shapes, from another seed, gained at most 0.6 kJ/mol (0.3% of the static energy). "], "spin": {"net_unpaired_electrons": "0", "about": "No other spin of the crystal's own molecule was calculated."}, "sublimation": [{"change": "Ga(C13H20N2O2)Cl, crystal → Ga(C13H20N2O2)Cl, gas", "static_energy_kJ_per_mol": {"rev-vdW-DF2": 154.5, "r²SCAN-D4": 145.7, "r²SCAN+rVV10": 160.1, "PBE0-D4": 144.8, "range": "15.3 kJ/mol, 10% of their mean size"}, "enthalpy_at_298_K_kJ_per_mol_guessed_as_2RT_less": {"rev-vdW-DF2": 149.5, "r²SCAN-D4": 140.8, "r²SCAN+rVV10": 155.1, "PBE0-D4": 139.8, "range": "15.3 kJ/mol, 10% of their mean size"}}], "parts_of_the_first_static_energy_kJ_per_mol": {"parting_the_rigid_molecules_in_rev-vdW-DF2": 167.7, "their_relaxing_in_the_gas_in_rev-vdW-DF2": -13.2, "the_D4_term_of_r²SCAN-D4": 78.2, "the_D4_term_of_PBE0-D4": 132.8}, "in_rev-vdW-DF2": {"mean_bonds_Å": {"measured": {"Ga–Cl": 2.232, "Ga–O": 1.926, "Ga–N": 2.003}, "relaxed_crystal": {"Ga–Cl": 2.257, "Ga–O": 1.959, "Ga–N": 2.001}, "gas": {"Ga–Cl": 2.215, "Ga–O": 1.956, "Ga–N": 2.022}}, "crystal": {"density_g_per_cm3": 1.576, "short_contacts_between_molecules_Å": {"O···H": 2.31, "Cl···H": 2.67, "C···H": 2.65, "Ga···C": 4.24}, "space_group": "P-1", "hall_symbol": "-P 1", "cell_Å_and_degrees": [7.391, 8.618, 12.384, 72.665, 75.947, 76.588], "fractional_sites": "Ga 0.9221 0.3883 0.7562; Cl 0.7561 0.6473 0.7357; O 0.7110 0.3144 0.7196; O 0.8517 0.2410 0.9030; N 0.0911 0.3026 0.6277; N 0.1466 0.4321 0.8009; C 0.9159 0.0821 0.6658; C 0.0712 0.2827 0.0009; C 0.7421 0.1615 0.7146; C 0.9179 0.2201 0.9965; C 0.0798 0.1559 0.6170; C 0.1832 0.3814 0.9067; C 0.5787 0.0705 0.7684; C 0.8112 0.1178 0.1023; C 0.2475 0.0616 0.5529; C 0.3519 0.4238 0.9324; C 0.2578 0.3802 0.5661; C 0.2690 0.5360 0.7098; C 0.2382 0.5477 0.5898; H 0.9251 0.9555 0.6620; H 0.1113 0.2544 0.0848; H 0.5766 0.0276 0.8623; H 0.4432 0.1537 0.7569; H 0.5915 0.9616 0.7366; H 0.6633 0.1813 0.1194; H 0.8763 0.0935 0.1779; H 0.8062 0.9995 0.0866; H 0.2906 0.1360 0.4646; H 0.3699 0.0318 0.5963; H 0.2143 0.9464 0.5479; H 0.4838 0.3496 0.8968; H 0.3663 0.5535 0.8919; H 0.3420 0.3988 0.0257; H 0.2714 0.3965 0.4727; H 0.3891 0.2996 0.5913; H 0.4190 0.4848 0.7150; H 0.2401 0.6614 0.7237; H 0.0985 0.6211 0.5748; H 0.3439 0.6158 0.5260"}, "gas": {"Ga(C13H20N2O2)Cl": {"search": "The learned potential OrbMol-v2 relaxed 16 shaken starts, with any groups turned, and no other isomer tried. DFT relaxed the shape that it has in the crystal's start, and the potential's lowest. They ended within 0.3 kJ/mol.", "ligand_atoms_at_bonding_distance": "Ga has 1 Cl and 2 N and 2 O", "dipole_D": 6.19, "structure_Å": "Ga 0.270 -0.327 0.252; Cl 1.084 -1.188 2.123; O 1.143 -1.714 -0.871; O 1.307 0.896 -0.813; N -1.482 -0.810 -0.541; N -0.613 1.256 1.236; C -0.495 -1.632 -2.590; C 1.030 2.866 0.509; C 0.774 -1.935 -2.086; C 1.623 2.122 -0.499; C -1.588 -1.182 -1.818; C -0.063 2.455 1.319; C 1.804 -2.595 -2.962; C 2.713 2.710 -1.351; C -2.941 -1.162 -2.484; C -0.600 3.465 2.303; C -2.699 -0.511 0.226; C -1.753 0.935 2.098; C -2.397 -0.395 1.717; H -0.692 -1.866 -3.635; H 1.407 3.875 0.669; H 2.675 -1.928 -3.057; H 2.157 -3.517 -2.475; H 1.418 -2.834 -3.961; H 3.625 2.101 -1.249; H 2.937 3.750 -1.083; H 2.412 2.663 -2.410; H -3.613 -1.912 -2.035; H -3.432 -0.183 -2.368; H -2.848 -1.387 -3.553; H -1.646 3.727 2.075; H -0.588 3.060 3.327; H -0.003 4.385 2.283; H -3.436 -1.317 0.071; H -3.170 0.427 -0.135; H -2.516 1.732 2.013; H -1.437 0.901 3.158; H -1.753 -1.236 2.024; H -3.338 -0.490 2.282"}}}, "run_times": ["r²SCAN single point on a molecule, to choose its spin, in VASP (39 atoms): 85 s on 16 vCPUs (AMD EPYC).", "rev-vdW-DF2 relaxation of a crystal and its cell in VASP (78 atoms): 669 s on 16 vCPUs (AMD EPYC).", "single points on a crystal, up to r²SCAN+rVV10, in VASP (78 atoms): 313 s on 16 vCPUs (Intel Xeon).", "single points on a crystal, up to PBE0, in VASP (78 atoms): 2,657 s on 16 vCPUs (AMD EPYC).", "rev-vdW-DF2 single point on a molecule in its crystal's shape, in VASP (39 atoms): 86 s on 16 vCPUs (AMD EPYC).", "a search of a molecule's shapes, with the learned potential OrbMol-v2 (39 atoms): 51 s on 8 vCPUs (AMD EPYC).", "rev-vdW-DF2 relaxation of a molecule in VASP, 2 runs (39 atoms): 542 to 634 s each on 16 vCPUs (AMD EPYC).", "single points on a molecule, up to r²SCAN+rVV10, in VASP (39 atoms): 355 s on 16 vCPUs (AMD EPYC).", "single points on a molecule, up to PBE0, in VASP (39 atoms): 335 s on 16 vCPUs (AMD EPYC)."]}